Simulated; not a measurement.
{"material": "VPt on 3C-SiC(001)", "family": "contacts to silicon carbide", "design": {"semiconductor": "3C-SiC", "face": "(001)", "contact": "VPt"}, "name": "VPt on 3C-SiC(001)", "semiconductor": "3C-SiC", "semiconductor_face": "(001)", "contact": "VPt", "contact_structure": "relaxed from COD 1538690", "contact_space_group": "P4/mmm", "spin": "none, so any magnetic order is left out", "terminating_element": null, "segregated_element": null, "method": "Periodic cells of alternating semiconductor and contact, each with two interfaces and its own orientation of the contact, which takes the strain. The learned potential PET-MAD chose each cell's endings and arrangement. Our DFT code then relaxed all but the semiconductor's middle in r²SCAN (PAW, 480 eV). A barrier joins r²SCAN's Fermi level to the bulk's HSE06 band edges through the electrostatic potential in that middle, with spin–orbit coupling in the valence edge. It and the interface energy are means of the cell's two interfaces. The interface energy is against the bulk semiconductor and the strained contact, whose strain energy is the learned potential's, at the chemical potentials given, which are in the middle of any range that is left free, and against the pure element for any added atoms. That with no reservoir has each cell at the potentials that favour it least, of those that the two crystals allow. A relaxation has settled once its forces are under 0.12 eV/Å and the next step promises under 0.03 eV, or once they are under 0.35 eV/Å and two steps have gained under 0.03 eV.", "check_against_measurements": {"summary": "This method failed its comparison with measurements on such contacts. Against 8 published barriers of cleanly laid or reacted contacts on bare 6H-SiC, it was 0.39 eV off (root mean square), and 0.18 eV too high on average. Seven more, on oxygen-covered 3C-SiC, were 0.71 eV too low. Over all 15, the difference between two contacts was 0.51 eV off, which is worse than the 0.41 eV of predicting none, and had the right sign in only 12 of 23 pairs that differ by 0.2 eV or more. Most compounds, and interface energies, are unchecked. The calculated gaps are 0.11 to 0.14 eV under the measured ones in Hara's thesis (Kyoto University). So these values are this method's, and aren't known to be a real contact's.", "properties": {}}, "notes": ["with one cell, the barrier is that of the arrangement found, and another search could give a different one", "every interface is clean and at 0 K; the search lets the outer 3 to 4 Å of each crystal mix, which for a reactive metal can take up most or all of the contact, as that may be only 11 Å thick", "the search is short and can miss the lowest arrangement, and the barriers have no image lowering or band bending", "the k-mesh is shifted to leave out the zone's centre, so states at a band's very edge aren't sampled; a negative barrier means that the Fermi level lies in the band, and its size is rough", "VASP supplied the band edges' small steps from the k-mesh to the true extrema, and the spin–orbit shift"], "electron_barrier_eV": 0.75, "hole_barrier_eV": 1.47, "hse06_band_gap_eV": 2.22, "interface_energy_J_per_m2": 1.14, "interface_energy_with_no_reservoir_J_per_m2": 2.09, "values_are": "means over the cells", "cells_without_a_result": 0, "barrier_standard_error_eV": 0.27, "barrier_standard_error_is": "from the 0.27 eV by which such a contact's cells usually scatter", "chemical_potentials_against_the_elements_eV": {"Si": -0.36, "C": -0.36, "V": -0.62, "Pt": -0.62}, "cells": [{"contact_face": "(001)", "contact_strains_percent": [2.6, 2.6], "area_angstrom2": 37.9, "formula": "C36Pt20Si40V15", "electron_barrier_eV": 0.75, "hole_barrier_eV": 1.47, "interface_energy_J_per_m2": 1.14, "k_mesh": [4, 4, 1], "largest_force_eV_per_angstrom": 0.058, "relaxation_settled": true, "thickest_mixed_layer_angstrom": 0.0, "contact_atoms": 35, "contact_atoms_over_3.6_angstrom_from_the_semiconductors": 25, "structure_from_the_learned_potential": {"lattice_angstrom": [[6.157, 0.0, 0.0], [0.0, 6.157, 0.0], [0.759, -0.268, 35.043]], "species": ["V", "V", "V", "V", "V", "Pt", "Pt", "Pt", "Pt", "Pt", "Si", "Si", "Si", "Si", "C", "C", "C", "C", "Si", "Si", "Si", "Si", "C", "C", "C", "C", "Si", "Si", "Si", "Si", "C", "C", "C", "C", "Si", "Si", "Si", "Si", "C", "C", "C", "C", "Si", "Si", "Si", "Si", "C", "C", "C", "C", "Si", "Si", "Si", "Si", "C", "C", "C", "C", "Si", "Si", "Si", "Si", "C", "C", "C", "C", "Si", "Si", "Si", "Si", "C", "C", "C", "C", "Si", "Si", "Si", "Si", "C", "C", "C", "C", "Si", "Si", "Si", "Si", "Pt", "Pt", "Pt", "Pt", "Pt", "V", "V", "V", "V", "V", "Pt", "Pt", "Pt", "Pt", "Pt", "V", "V", "V", "V", "V", "Pt", "Pt", "Pt", "Pt", "Pt"], "cartesian_positions_angstrom": [[4.676, 4.502, -14.279], [3.422, 0.719, -14.266], [5.94, 2.157, -14.261], [1.039, 5.666, -14.254], [2.176, 3.36, -14.243], [5.294, 0.239, -12.519], [1.618, 1.429, -12.521], [4.062, 2.602, -12.457], [0.306, 3.974, -12.248], [2.891, 5.05, -12.216], [4.633, 4.626, -10.5], [4.939, 1.549, -10.34], [1.55, 4.612, -10.315], [1.191, 1.545, -10.25], [4.612, 6.145, -9.296], [4.629, 3.117, -9.293], [1.512, 6.144, -9.234], [1.56, 3.088, -9.228], [3.085, 6.158, -8.198], [3.106, 3.079, -8.185], [6.151, 3.105, -8.162], [6.129, 6.145, -8.156], [3.088, 1.537, -7.096], [3.084, 4.621, -7.092], [6.147, 1.547, -7.086], [6.149, 4.624, -7.059], [1.542, 1.542, -6.0], [1.545, 4.621, -5.992], [4.615, 1.541, -5.988], [4.611, 4.62, -5.982], [1.541, 0.004, -4.904], [1.541, 3.08, -4.904], [4.617, 0.002, -4.897], [4.615, 3.079, -4.897], [3.079, 3.079, -3.81], [3.079, 0.0, -3.81], [6.157, 3.079, -3.81], [6.157, 0.0, -3.81], [3.079, 4.618, -2.721], [3.079, 1.539, -2.721], [6.157, 4.618, -2.721], [6.157, 1.539, -2.721], [4.618, 1.539, -1.633], [4.618, 4.618, -1.633], [1.539, 1.539, -1.633], [1.539, 4.618, -1.633], [4.618, 3.079, -0.544], [4.618, 0.0, -0.544], [1.539, 3.079, -0.544], [1.539, 0.0, -0.544], [0.0, 0.0, 0.544], [0.0, 3.079, 0.544], [3.079, 0.0, 0.544], [3.079, 3.079, 0.544], [0.0, 1.539, 1.633], [0.0, 4.618, 1.633], [3.079, 1.539, 1.633], [3.079, 4.618, 1.633], [1.539, 4.618, 2.721], [1.539, 1.539, 2.721], [4.618, 4.618, 2.721], [4.618, 1.539, 2.721], [1.539, 0.0, 3.81], [1.539, 3.079, 3.81], [4.618, 0.0, 3.81], [4.618, 3.079, 3.81], [3.079, 3.084, 4.894], [3.079, -0.007, 4.901], [6.157, 3.078, 4.9], [6.158, -0.003, 4.908], [3.08, 1.544, 5.968], [0.004, 1.545, 5.997], [3.078, 4.61, 6.001], [6.152, 4.607, 6.004], [4.6, 1.564, 7.066], [1.562, 1.542, 7.074], [1.536, 4.586, 7.096], [4.616, 4.608, 7.108], [1.546, 6.132, 8.139], [4.601, 0.023, 8.145], [4.6, 3.079, 8.206], [1.571, 3.063, 8.205], [0.003, 0.342, 9.16], [3.071, 6.146, 9.227], [0.004, 2.749, 9.252], [3.083, 3.057, 9.412], [3.512, 4.804, 11.125], [2.439, 1.236, 11.153], [1.067, 3.635, 11.375], [4.864, 2.402, 11.43], [6.05, 6.077, 11.432], [1.826, 5.526, 13.152], [4.128, 0.505, 13.161], [0.624, 1.755, 13.171], [5.335, 4.276, 13.175], [2.969, 3.019, 13.189], [1.126, 3.639, 15.049], [4.831, 2.396, 15.057], [2.366, 1.169, 15.101], [6.058, 6.096, 15.06], [3.592, 4.865, 15.101], [5.447, 4.237, 16.973], [2.984, 3.001, 16.971], [0.498, 1.786, 16.975], [4.233, 0.565, 16.982], [1.722, 5.486, 16.975], [1.133, 3.634, 18.853], [4.821, 2.395, 18.904], [2.363, 1.17, 18.888], [6.064, 6.099, 18.893], [3.596, 4.861, 18.851]]}, "structure_relaxed_in_r2scan": {"lattice_angstrom": [[6.157, 0.0, 0.0], [0.0, 6.157, 0.0], [0.719, -0.244, 34.994]], "species": ["V", "V", "V", "V", "V", "Pt", "Pt", "Pt", "Pt", "Pt", "Si", "Si", "Si", "Si", "C", "C", "C", "C", "Si", "Si", "Si", "Si", "C", "C", "C", "C", "Si", "Si", "Si", "Si", "C", "C", "C", "C", "Si", "Si", "Si", "Si", "C", "C", "C", "C", "Si", "Si", "Si", "Si", "C", "C", "C", "C", "Si", "Si", "Si", "Si", "C", "C", "C", "C", "Si", "Si", "Si", "Si", "C", "C", "C", "C", "Si", "Si", "Si", "Si", "C", "C", "C", "C", "Si", "Si", "Si", "Si", "C", "C", "C", "C", "Si", "Si", "Si", "Si", "Pt", "Pt", "Pt", "Pt", "Pt", "V", "V", "V", "V", "V", "Pt", "Pt", "Pt", "Pt", "Pt", "V", "V", "V", "V", "V", "Pt", "Pt", "Pt", "Pt", "Pt"], "cartesian_positions_angstrom": [[4.698, 4.473, -14.241], [3.462, 0.662, -14.196], [5.949, 2.117, -14.207], [1.074, 5.63, -14.233], [2.186, 3.324, -14.222], [5.329, 0.19, -12.496], [1.638, 1.4, -12.546], [4.089, 2.563, -12.469], [0.338, 3.934, -12.311], [2.901, 5.014, -12.268], [4.62, 4.628, -10.486], [4.923, 1.551, -10.336], [1.555, 4.61, -10.332], [1.204, 1.547, -10.258], [4.609, 6.143, -9.293], [4.625, 3.124, -9.288], [1.513, 6.141, -9.25], [1.558, 3.09, -9.238], [3.078, 6.153, -8.2], [3.099, 3.076, -8.184], [6.153, 3.11, -8.166], [6.13, 6.145, -8.162], [3.086, 1.534, -7.099], [3.082, 4.62, -7.09], [6.148, 1.548, -7.094], [6.152, 4.625, -7.062], [1.541, 1.541, -6.004], [1.545, 4.621, -5.992], [4.615, 1.54, -5.994], [4.61, 4.62, -5.986], [1.541, 0.004, -4.904], [1.54, 3.078, -4.905], [4.617, 0.002, -4.899], [4.615, 3.078, -4.9], [3.079, 3.079, -3.81], [3.079, 0.0, -3.81], [6.157, 3.079, -3.81], [6.157, 0.0, -3.81], [3.079, 4.618, -2.721], [3.079, 1.539, -2.721], [6.157, 4.618, -2.721], [6.157, 1.539, -2.721], [4.618, 1.539, -1.633], [4.618, 4.618, -1.633], [1.539, 1.539, -1.633], [1.539, 4.618, -1.633], [4.618, 3.079, -0.544], [4.618, 0.0, -0.544], [1.539, 3.079, -0.544], [1.539, 0.0, -0.544], [0.0, 0.0, 0.544], [0.0, 3.079, 0.544], [3.079, 0.0, 0.544], [3.079, 3.079, 0.544], [0.0, 1.539, 1.633], [0.0, 4.618, 1.633], [3.079, 1.539, 1.633], [3.079, 4.618, 1.633], [1.539, 4.618, 2.721], [1.539, 1.539, 2.721], [4.618, 4.618, 2.721], [4.618, 1.539, 2.721], [1.539, 0.0, 3.81], [1.539, 3.079, 3.81], [4.618, 0.0, 3.81], [4.618, 3.079, 3.81], [3.08, 3.087, 4.896], [3.08, -0.004, 4.901], [6.157, 3.082, 4.904], [6.158, 0.0, 4.911], [3.086, 1.546, 5.972], [0.008, 1.549, 6.004], [3.08, 4.616, 6.0], [6.152, 4.612, 6.007], [4.606, 1.567, 7.074], [1.571, 1.545, 7.076], [1.537, 4.6, 7.094], [4.614, 4.621, 7.11], [1.553, 6.141, 8.146], [4.603, 0.028, 8.161], [4.605, 3.09, 8.205], [1.585, 3.075, 8.199], [0.01, 0.337, 9.166], [3.07, 6.144, 9.243], [0.014, 2.775, 9.246], [3.088, 3.077, 9.4], [3.491, 4.798, 11.18], [2.418, 1.206, 11.229], [1.04, 3.608, 11.383], [4.829, 2.373, 11.408], [6.035, 6.062, 11.454], [1.801, 5.521, 13.133], [4.117, 0.473, 13.148], [0.606, 1.735, 13.12], [5.294, 4.25, 13.108], [2.958, 3.007, 13.152], [1.112, 3.621, 15.03], [4.807, 2.38, 15.048], [2.34, 1.158, 15.094], [6.036, 6.076, 15.05], [3.572, 4.84, 15.071], [5.428, 4.214, 16.949], [2.962, 3.0, 16.95], [0.475, 1.784, 16.954], [4.209, 0.544, 16.958], [1.722, 5.457, 16.954], [1.108, 3.614, 18.828], [4.804, 2.387, 18.862], [2.347, 1.154, 18.872], [6.043, 6.081, 18.847], [3.58, 4.847, 18.837]]}}], "notes_on_the_results": {"notes": ["the search could add or remove atoms at the chemical potentials given, as if from a reservoir, and the interface energy includes what that gained; had the two crystals been their only source, with pure elements left over, the same cells would give 2.09 J/m², or less if those elements reacted in turn"]}, "run_times": ["structure search with the learned potential PET-MAD (111 atoms): 575 s on 16 vCPUs (Intel Xeon).", "r²SCAN relaxation in our DFT code (111 atoms): 291 s on 16 vCPUs (Intel Xeon).", "r²SCAN single point in our DFT code (111 atoms): 593 s on 16 vCPUs (Intel Xeon)."]}